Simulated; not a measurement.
{"formula": "Rb2ZrF6", "space_group": "P-3m1", "property": "core-level binding energy in X-ray photoemission", "of": {"line": "Rb 3d5/2"}, "method": {"name": "HSE06 without the valence electrons' spin–orbit coupling, with a core electron taken out of one atom in a supercell of 54 atoms, and the valence electrons relaxed (ΔSCF)", "program": "dft", "known_error": "In our tests without moments, this calculation in HSE06 put 15 measured lines of elements past Ti too low by 0.4 to 2.8 eV, so only differences between one element's crystals should be set against measurements."}, "notes": ["The hole leaves the supercell charged. The DFT code adds 0.98 eV for its periodic images, with the electrons' permittivity of 2.1 to 2.2 that it gives in r²SCAN.", "Counted from the valence band's top, an energy tells as much of that top as of the atom's charge, and a spectrum that is counted from the Fermi level would lie higher.", "The energies are the calculation's own, with no measured line to set their scale. In the supercell, the DFT code's search for a lower state of the electrons was off. Satellites, vibrations and surfaces are left out.", "The remaining notes are on the crystal's structure and ground state.", "The gap of a halide in r²SCAN is typically 25 to 35% too narrow, by our tests."], "values": {"binding_energy_from_the_valence_band_top_eV": 103.9, "counted_from": "the valence band's top"}, "structure": {"cell": {"a": 6.124, "c": 4.766}, "sites": [["Rb", "2d", "1/3", "2/3", 0.3019], ["Zr", "1a", 0, 0, 0], ["F", "6i", 0.1592, 0.8408, 0.7691]], "relaxed_in": "r²SCAN", "starting_structure": "a measured one from the Crystallography Open Database"}, "ground_state": {"method": "r²SCAN", "program": "dft", "energy_above_hull_meV_per_atom": 0, "magnetic_order": "none"}, "notes_on_the_results": {"notes": ["The same calculation in plain r²SCAN gives 106.29 eV. Part of that difference is the core's own, and alike in all of the element's crystals."]}, "run_times": {"this_property": ["HSE06 single point (9 atoms, 48 k-points): 11 s on 16 vCPUs (AMD EPYC).", "r²SCAN DFPT permittivity and Born charges with their ground state (9 atoms, 80 k-points, further k-points of its own for the field's response): 11 s on 4 vCPUs (AMD EPYC).", "pydefect, image-charge correction: 2 s on 4 vCPUs (AMD EPYC).", "HSE06 ΔSCF core-level binding energy from a ground state and a spin-polarised core-hole run (54 atoms, 2×2×2 k-mesh): 10 min on 32 vCPUs (Intel Xeon).", "r²SCAN single point (9 atoms, 48 k-points): 5 s on 4 vCPUs (AMD EPYC).", "r²SCAN ΔSCF core-level binding energy from a ground state and a spin-polarised core-hole run (54 atoms, 2×2×2 k-mesh): 36 s on 16 vCPUs (AMD EPYC).", "Together these used 5.6 vCPU-hours."]}}